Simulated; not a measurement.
{"formula": "C10H6I2", "space_group": "Cc", "property": "spin–orbit splittings at the band edges", "method": {"name": "r²SCAN with spin–orbit coupling", "program": "dft", "known_error": "In our tests on 11 semiconductors with no atom heavier than tellurium, r²SCAN's split-off energies were typically 5% under the measured ones (in Carrier and Wei, arXiv:cond-mat/0403409), while its gaps are usually too narrow, and its spin splittings have had only one test against measurement (Sakano et al., arXiv:1205.3005)."}, "notes": ["The bands, and so the gap, were made self-consistent with spin–orbit coupling, with no atom moved.", "Coordinates of k are in the reciprocal axes of the conventional cell."], "caution": "The crystal's structure or ground state is in some doubt; see the notes after the results.", "structure": {"cell": {"a": 7.44, "b": 23.737, "c": 5.518, "beta": 97.15}, "sites": [["C", "4a", 0, 0.0546, 0], ["C", "4a", 0.0104, 0.1305, 0.3218], ["C", "4a", 0.0565, 0.3468, 0.4522], ["C", "4a", 0.1599, 0.0623, 0.8981], ["C", "4a", 0.1726, 0.1583, 0.3009], ["C", "4a", 0.2942, 0.1022, 0.9554], ["C", "4a", 0.299, 0.1477, 0.1421], ["C", "4a", 0.4348, 0.4151, 0.6868], ["C", "4a", 0.455, 0.1077, 0.8482], ["C", "4a", 0.4619, 0.1771, 0.1301], ["H", "4a", 0.1858, 0.3327, 0.4047], ["H", "4a", 0.1838, 0.0328, 0.7543], ["H", "4a", 0.2053, 0.1931, 0.427], ["H", "4a", 0.3042, 0.4289, 0.7336], ["H", "4a", 0.4147, 0.4797, 0.424], ["H", "4a", 0.4325, 0.3532, 0.9603], ["I", "4a", 0.0323, 0.4456, 0.0804], ["I", "4a", 0.0579, 0.2561, 0.8518]], "relaxed_in": "r²SCAN+rVV10", "starting_structure": "a measured one from the Crystallography Open Database"}, "values": {"r²SCAN_gap_without_the_coupling_eV": 1.5, "r²SCAN_gap_with_the_coupling_eV": 1.48, "valence_top_at": "near k = (0.08, 1, 0.04)", "conduction_bottom_at": "Γ", "valence_spin_splitting_meV": 23, "valence_spin_splitting_coefficient_α_eV_Å": 0.14, "conduction_spin_splitting_meV": 0, "conduction_spin_splitting_coefficient_α_eV_Å": "under 0.05"}, "ground_state": {"method": "r²SCAN+rVV10", "program": "dft", "energy_above_hull_meV_per_atom": 269, "magnetic_order": "none"}, "notes_on_the_results": {"notes": ["Without the coupling, neither edge is a threefold level that lies clear of the other bands, so no split-off energy is given.", "Spins at the valence edge: the band's two branches lie 23 meV apart. The edge lies 0.090 Å⁻¹ from the zone-boundary point k = (0, 1, 0), where time reversal makes them meet, and 5.2 meV higher than the band there. Near that point they part by 2αk, with a linear coefficient α of 0.14 eV Å along [2 0 1], 0.08 along [0 1 0], and next to nothing at right angles to both. The spins mix Rashba's pattern with Dresselhaus's. Their component along any one axis makes up at most 73% of their squared length, with each direction of k weighted by its splitting squared. Rashba's pattern makes up 30% of the spins' squared length, with the same weights.", "Spins at the conduction edge: the band's two branches lie within 1 meV of each other. Near Γ they have no splitting that is linear in k, or one with a coefficient under 0.05 eV Å. The fit gives about 0.019, which is too small to be resolved here.", "The remaining notes are on the crystal's structure and ground state.", "In our tests on crystals of molecules, so narrow a gap in r²SCAN+rVV10 was typically 25 to 40% narrower than HSE06's, which may itself be too narrow."]}, "run_times": {"this_property": ["r²SCAN single point (36 atoms, 18 k-points): 25 s on 4 vCPUs (Intel Xeon).", "r²SCAN single point (36 atoms, 80 k-points): 17 s on 16 vCPUs (AMD EPYC).", "r²SCAN single point with band energies, 2 runs (36 atoms, 18 k-points): 12 s (bands at 20 k-points) and 15 s (bands at 80 k-points) on 16 vCPUs (AMD EPYC).", "r²SCAN+SOC single point with band energies (36 atoms, 18 k-points, with a search for the band edges over many further k-points): 55 s on 16 vCPUs (AMD EPYC).", "Together these used 28 vCPU-minutes."]}}